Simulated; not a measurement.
{"fragment": "SiH2I2", "formula": "SiH2I2", "covered_by": "Si*, 25 in the cell, or 15.8 a nm²", "face": "PtSi(011)", "about": "Part of a network of reactions for the thermal atomic layer deposition of PtSi on itself. The slab was cut from the crystal at rev-vdW-DF2's lattice (a = 5.657, b = 3.626, c = 5.967 Å), and is 8.2 Å thick, with its lowest 50% of atoms held and Si outermost. In rev-vdW-DF2 it had the lowest surface energy of 37 endings of 9 low-index faces that aren't polar, each in its smallest cell, at chemical potentials midway between those of the film's equilibria with its two neighbouring solids. In rev-vdW-DF2's tests of this slab with Cl, CO and an adatom, a finer k-mesh than the energies' moved an energy of adsorption by up to 0.02 eV (1.4%), and more held layers by 0.11 eV (9.7%), where the percentages are of those energies' mean size.", "method": "Plane-wave PAW DFT in our DFT code. rev-vdW-DF2 made the structures and vibrations, from starts that learned potentials proposed, and r²SCAN+rVV10, optB88-vdW and RPBE are single points on those structures. optB88-vdW is close kin to rev-vdW-DF2, so their agreement shows little. RPBE has no dispersion, so it binds large fragments too weakly, to the slab and to each other. A star marks what is adsorbed. Energies are electronic, with no zero-point energy unless they say so. PET-MAD ran with D3 dispersion. The slab is Pt48Si48, with its lowest 48 atoms held, in a cell of 1.58 nm² by 27.5 Å, with a dipole correction. Its k-mesh is 2×2 shifted for structures and 2×2 shifted for energies, which are extrapolated from a Gaussian smearing of 0.2 eV. Each energy had a search for lower electronic states. rev-vdW-DF2's also tested for a magnet, and the other methods have spin only where it found one. In a bond or a structure the slab's atoms are marked (s) and the layer's (l), and z is from the slab's highest atom under the layer alone. Atoms count as bonded within 1.22 times the sum of their covalent radii plus 0.1 Å, and hollows of different stacking aren't told apart. Wavenumbers are with the slab held still, so by the reduced mass the stretch of a bond to one of its atoms is too low, by up to about half where that atom is much the lighter. The layer is held still too, so the stretch of a heavy atom's bond to one of its light atoms can be several times too low. The layer serves as the surface. Its atoms stay near their places in the lowest arrangement found in which all touch the slab, and none of the slab's moves by over about 1.8 Å. Each energy is taken against that layer alone. Whatever the equation names is added to the whole layer. Whether such a layer would form, or last at a process's temperature, isn't tested here.", "the_layer_alone_in_rev-vdW-DF2": {"copies_by_their_bonds": {"Si to 1 Pt and 1 Si": 13, "Si to 1 Si": 7, "Si to 1 Pt and 2 Si": 2, "Si to 2 Pt and 1 Si": 2, "no bond to the slab": 1}, "contacts_of_bonding_length_between_copies": {"Si–Si": 39}, "it_rebuilds_the_face": "It moves atoms of the slab by up to about 0.8 Å."}, "known_errors": ["Against 9 binding energies of H, O and small molecules on Ru, Rh and Ir, derived from measurements, the mean absolute error was 0.33 eV (29% of the mean size) in rev-vdW-DF2, 0.49 (43%) in r²SCAN+rVV10, 0.33 (29%) in optB88-vdW and 0.29 (25%) in RPBE. In rev-vdW-DF2, all of them were too strong. RPBE's error is mostly that of NH₃ and two alkanes, which it binds too weakly or not at all. In rev-vdW-DF2, 7 differences between them of over 0.2 eV (0.61 on average) were 25% off, and 100% had the right sign. So rev-vdW-DF2 missed our pass mark (0.2 eV and 25%, with differences under 50% off and 85% right in sign). Trends between faces are barely tested. No measured case had a halogen, a precursor or a large ligand, or was on Mo or a compound.", "That check is of clean faces. Among spectators only two values were checked, water's binding among O on Ru and CO's barrier to burning among O on Rh (with 0.44 of a layer, against the measured 0.5), and the mean absolute error was 0.18 eV (20% of the mean size) in rev-vdW-DF2, 0.33 (37%) in r²SCAN+rVV10, 0.18 (21%) in optB88-vdW and 0.27 (30%) in RPBE. These are too few for a pass.", "A lower arrangement may exist. A fragment that is no step's reactant has seldom had such a start.", "Of 161 random states and tops on covered faces, a search twice as long from another seed found one lower by over 0.1 eV for 29 (18%), by 1.12 eV at most, and only a higher one for 25. It found one for 1 of the 2 that had none.", "In 14 random cases with no spin in the narrower cells, VASP's r²SCAN+rVV10 gave the saddles' heights over their two ends within 0.008 eV of this program's on average (1.0% of their mean size), and 0.04 eV at worst."], "search": "The learned potential PET-MAD relaxed 112 starts, and then 64 changes to the lowest. The starts brought the free molecule down onto the layer, so a lower form may lie behind a barrier. Another learned potential relaxed the lowest again, with more starts. DFT relaxed 5 of the proposed structures.", "reaction": "SiH2I2(g) → SiH2I2*", "its_energy_eV": {"covered": {"rev-vdW-DF2": -0.63, "r²SCAN+rVV10": -0.62, "optB88-vdW": -0.74, "RPBE": 0.28, "range": "1.02 eV, 180% of their mean size (0.12 eV without RPBE)", "signs": "differ, but only by RPBE's"}, "clean": {"rev-vdW-DF2": -0.58, "r²SCAN+rVV10": -0.65, "optB88-vdW": -0.67, "RPBE": 0.29}}, "rise_from_the_clean_face_eV": {"rev-vdW-DF2": -0.05, "r²SCAN+rVV10": 0.02, "optB88-vdW": -0.07, "RPBE": -0.01, "range": "0.09 eV, of values near zero (0.09 eV without RPBE)", "signs": "too near zero to tell"}, "in_rev-vdW-DF2": {"bonded": "no bond to the slab", "bonded_on_the_clean_face": "I to 1 Si", "bonds_to_the_slab_Å": "none, and the nearest contact is 2.94 Å", "own_bonds_Å": {"I1–Si2": 2.46, "Si2–H3": 1.49, "Si2–H4": 1.49, "Si2–I5": 2.46}, "bader_charge_e": 0.01, "bader_charges_e": {"I1": -0.5, "Si2": 2.25, "H3": -0.62, "H4": -0.63, "I5": -0.49}, "work_function_eV": {"the_layer_alone": 4.58, "with_it": 4.38}, "wavenumbers_cm-1": "9 19 21 28 34 68 80 304 366 466 627 737 876 2142 2188", "structure_Å": "I1 0.00 0.00 5.25; Si2 -1.96 -1.43 5.64; H3 -2.27 -1.42 7.09; H4 -3.08 -0.91 4.81; I5 -1.54 -3.76 4.95"}, "notes": ["SiH2I2* is bound differently on the clean face (I to 1 Si), so the two faces' values are of unlike states."], "run_times": ["a search for a fragment's layers with the learned potential PET-MAD (124 atoms): 2,722 s on 16 vCPUs (AMD EPYC).", "anneals by molecular dynamics, and relaxations with a learned potential, and not DFT (121 atoms): 119 s on one shared H100.", "relaxations with a learned potential, and not DFT, 2 runs (121 to 126 atoms): 1 to 11 s each on one shared H100.", "rev-vdW-DF2 relaxation of a slab in our DFT code, 9 runs (121 to 126 atoms): 138 to 1,102 s each on 16 vCPUs (AMD EPYC, Intel Xeon).", "rev-vdW-DF2 single point on a slab in our DFT code, with a search for lower electronic states, 4 runs (121 to 126 atoms): 43 to 455 s each on 16 vCPUs (AMD EPYC, Intel Xeon).", "a search for a fragment's poses with the learned potential PET-MAD (126 atoms): 736 s on 16 vCPUs (Intel Xeon).", "r²SCAN+rVV10 single point on a slab in our DFT code, with a search for lower electronic states, 2 runs (121 to 126 atoms): 182 to 398 s each on 16 vCPUs (AMD EPYC, Intel Xeon).", "optB88-vdW single point on a slab in our DFT code, with a search for lower electronic states, 2 runs (121 to 126 atoms): 41 to 158 s each on 16 vCPUs (AMD EPYC, Intel Xeon).", "RPBE single point on a slab in our DFT code, with a search for lower electronic states, 2 runs (121 to 126 atoms): 43 to 62 s each on 16 vCPUs (Intel Xeon).", "rev-vdW-DF2 force constants of an adsorbate by finite differences in our DFT code (126 atoms): 561 s on 16 vCPUs (AMD EPYC)."]}